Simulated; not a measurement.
{"formula": "LiUBr4", "space_group": "C2/m", "property": "one free layer's structure and bands, and the energy to peel it off the crystal", "method": {"name": "r²SCAN+rVV10, with HSE06 for the gap that is marked so", "program": "dft", "known_error": "Layers with moments or a Hubbard U are all but untested against measurement, and in our tests of r²SCAN+rVV10 on others its exfoliation energies lay within the wide scatter of measurements for three crystals and 35% under the one measurement for a fourth, the gaps of 11 monolayers were on average a fifth narrower than tunnelling spectra give on a substrate (which itself narrows them), and the ionisation energies of three dichalcogenides were within 0.15 eV of the usual values on a substrate, so that with the narrow gaps their affinities came out 0.4 to 0.6 eV too large, while wide-gap BN's ionisation energy was 1.5 eV too small. Those tests were all without HSE06."}, "notes": ["The gap is called direct or indirect in the zone of the layer's magnetic cell.", "The f electrons may fill other orbitals in each run in HSE06 or with spin–orbit coupling, which isn't checked, so those gaps are less sure.", "The layer's other figures leave out spin–orbit coupling.", "The free layer keeps the order of spins that it has within the crystal, and no other was tried.", "The shortest contact between the crystal's layers is Br–Br.", "The layer was relaxed with about 14 Å of vacuum between its images, keeping its symmetry, and wasn't tested for distortions or unstable vibrations. Its cell is converged to about 0.3% by its stress, with any steps made between relaxations in fixed cells.", "The space group and the ground state are the bulk crystal's, as are the sizes of the errors in the later notes, though their warnings about the method hold for the layer too.", "The remaining notes are on the crystal's structure and ground state.", "A partly filled 5f shell has several states in r²SCAN, and a calculation can end in one that is up to 0.1 eV per atom above the lowest, with another gap and another ranking of the magnetic orders.", "The ground state's moments on uranium are the spins alone, without the orbital moments that spin–orbit coupling brings. The real moments on uranium, and their order, may be quite different, or they may vanish.", "r²SCAN puts the filled 5f levels of uranium too high and the empty ones too low, so the real gap may be much wider than r²SCAN's, as it was by 1.5 to 2 eV in our tests of three dioxides.", "With spin–orbit coupling a gap in r²SCAN+rVV10 is usually too narrow, so it needn't be nearer the real one than the gap without.", "r²SCAN+rVV10 can choose the wrong magnetic order, or give one to a crystal that really has none."], "caution": "Some of these results are doubtful; see the notes after them.", "values": {"exfoliation_energy_meV_per_Å2": 10.6, "exfoliation_energy_meV_per_atom": 52, "exfoliation_energy_from_a_better_stacking_meV_per_Å2": 11.2, "layer_band_gap_eV": 1.29, "layer_gap_is_direct": true, "layer_valence_top_at": "Γ", "layer_conduction_bottom_at": "Γ", "layer_band_gap_hse06_eV": 2.43, "layer_band_gap_with_spin_orbit_eV": 1.07, "layer_ionisation_energy_eV": 4.81, "layer_electron_affinity_eV": 3.51, "layer_magnetic_order": "antiferromagnetic", "layer_thickness_between_outermost_nuclei_Å": 3.3, "layer_strain_when_freed_percent": {"least": -0.3, "greatest": 0.1}, "layer_spacing_in_the_crystal_Å": 6.29, "shortest_contact_between_layers_Å": 3.91}, "structure": {"free_layer": {"layer_group_in_its_standard_setting": "p2/m11", "cell": {"a": 7.012, "b": 8.414, "gamma": 90.0}, "columns": ["element", "x", "y", "height_Å", "moment_within_its_sphere_μB"], "atoms": [["Li", 0.0, 0.0, 0.0, 0.0], ["Li", 0.0, 0.5, 0.0, 0.0], ["U", 0.5, 0.25, 0.0, -2.73], ["U", 0.5, 0.75, 0.0, 2.73], ["Br", 0.6735, 0.0, -1.652, 0.0], ["Br", 0.6735, 0.5, -1.652, 0.0], ["Br", 0.1542, 0.25, -1.504, 0.01], ["Br", 0.1542, 0.75, -1.504, -0.01], ["Br", 0.8458, 0.25, 1.504, 0.01], ["Br", 0.8458, 0.75, 1.504, -0.01], ["Br", 0.3265, 0.0, 1.652, 0.0], ["Br", 0.3265, 0.5, 1.652, 0.0]], "relaxed_in": "r²SCAN+rVV10"}, "bulk_crystal": {"cell": {"a": 12.788, "b": 4.221, "c": 7.007, "beta": 100.53}, "sites": [["Li", "2a", 0, 0, 0], ["U", "2d", 0, 0.5, 0.5], ["Br", "4i", 0.1298, 0, 0.3677], ["Br", "4i", 0.3805, 0, 0.1141]], "relaxed_in": "r²SCAN+rVV10", "starting_structure": "a calculated one from the Alexandria database"}}, "ground_state": {"method": "r²SCAN+rVV10", "program": "dft", "energy_above_hull_meV_per_atom": 86, "magnetic_order": "antiferromagnetic"}, "notes_on_the_results": {"notes": ["Those differ slightly, which adds to the error of any difference between the runs, and can by itself fail a check.", "By an estimate from runs of rigid layers, the crystal would gain 0.5 meV/Å² by sliding its layers to another stacking.", "Where the edges lie is less sure than the gap, since other valleys may come close.", "In HSE06, by the DFT code, at the same positions and without spin–orbit coupling, the layer's gap is 2.43 eV. The crystal's gap in HSE06 is 2.21 eV.", "In the DFT code's r²SCAN+rVV10, the layer's gap is 1.07 eV with spin–orbit coupling and 1.29 eV without. The run with the coupling was started with the spins along the layer's normal.", "The cell given is the layer's magnetic one, with 2 times the area of its chemical cell.", "The layer keeps about the crystal's gap, which suggests that its f electrons fill the same orbitals. If they don't, the exfoliation energy may be far off."]}, "run_times": {"this_property": ["r²SCAN+rVV10 single point, 9 runs (12 atoms, 60 k-points, spin-polarised): 14 to 35 s each on 16 vCPUs, summing to 3.1 min.", "r²SCAN+rVV10 single point, 2 runs (12 atoms, 12 k-points, spin-polarised, cell with vacuum): 10 to 17 min each on 4 vCPUs (Intel Xeon).", "r²SCAN+rVV10 relaxation in a fixed cell, 4 runs (12 atoms, 12 k-points, spin-polarised, cell with vacuum): from 2.7 min to 5.0 min (both of those: 4 steps) on 16 vCPUs (Intel Xeon), summing to 14 min.", "r²SCAN+rVV10 single point with band energies, 5 runs (12 atoms, spin-polarised, cell with vacuum): from 2.0 min to 5.0 min (both of those: 12 k-points, bands at 17 k-points) on 16 vCPUs (Intel Xeon), summing to 18 min.", "HSE06 single point with band energies, 2 runs (12 atoms, 9 k-points, bands at 1 k-point, spin-polarised, cell with vacuum): 4.6 to 6.7 min each on 32 vCPUs (Intel Xeon).", "HSE06 single point with band energies (12 atoms, 18 k-points, bands at 2 k-points, spin-polarised): 8.7 min on 16 vCPUs (Intel Xeon).", "PBEsol+U single point, 4 runs (12 atoms, spin-polarised): from 16 s (8 k-points) to 3.0 min (4 k-points, cell with vacuum) on 4 vCPUs (Intel Xeon), summing to 5.8 min.", "PBEsol+U search for the lowest filling of the orbitals, 2 runs (12 atoms, spin-polarised, light settings): 2.0 min (8 k-points) and 2.8 min (4 k-points, cell with vacuum) on 4 vCPUs (Intel Xeon).", "HSE06 single point with band energies, with its SCF unconverged, 2 runs (12 atoms, 18 k-points, bands at 2 k-points, spin-polarised): 54 to 81 s each on 16 vCPUs.", "r²SCAN+rVV10+SOC single point with band energies, 2 runs (12 atoms, 8 k-points, cell with vacuum): 5.0 min (bands at 12 k-points) and 9.9 min (with a search for the band edges over many further k-points) on 16 vCPUs (Intel Xeon).", "Together these used 25 vCPU-hours."]}}